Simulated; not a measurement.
{"formula": "SrTe2F10", "space_group": "C2/c", "property": "band gap under pressure", "method": {"name": "r²SCAN+rVV10, from cells of slightly less and more volume with the shape and atoms relaxed, at 0 K", "program": "dft", "known_error": "In our tests of r²SCAN on nine mostly stiff crystals without moments, the gap's dE/d ln V was on average 1.0 eV from the measured one and its dE/dP 7 meV per GPa, though a soft crystal's error per GPa can be many times that."}, "notes": ["Its molecules, chains or layers are only weakly bound to one another, so the modulus, and any slope per GPa, is rough.", "The slopes leave out spin–orbit coupling, which can change them.", "The remaining notes are on the crystal's structure and ground state.", "The gap of a halide in r²SCAN+rVV10 is typically 25 to 35% too narrow, by our tests."], "values": {"gap_slope_with_pressure_meV_per_GPa": -63.5, "gap_slope_with_log_volume_eV": 2.37, "least_direct_gap_slope_with_log_volume_eV": 2.24, "hydrostatic_bulk_modulus_GPa": 37.3}, "structure": {"cell": {"a": 16.938, "b": 4.642, "c": 9.758, "beta": 110.91}, "sites": [["Sr", "4e", 0, 0.0509, 0.25], ["Te", "8f", 0.1578, 0.4648, 0.5598], ["F", "8f", 0.0587, 0.251, 0.5502], ["F", "8f", 0.0692, 0.4181, 0.8636], ["F", "8f", 0.1055, 0.2657, 0.1567], ["F", "8f", 0.1653, 0.1006, 0.4532], ["F", "8f", 0.2019, 0.2629, 0.7459]], "relaxed_in": "r²SCAN+rVV10", "starting_structure": "a calculated one from the Open Quantum Materials Database"}, "ground_state": {"method": "r²SCAN+rVV10", "program": "dft", "energy_above_hull_meV_per_atom": 0, "band_gap_eV": 5.6, "band_gap_with_spin_orbit_eV": 5.5, "magnetic_order": "none"}, "notes_on_the_results": {"notes": ["With 2% less and more volume (steps of 0.02 in ln V), and the shape and atoms relaxed, the pressure changes by +0.80 and −0.69 GPa, which is a bulk modulus of 37.3 GPa. Each 1% of volume changes a by 0.39%, b by 0.15% and c by 0.49%, and the angles too.", "The r²SCAN+rVV10 gap changes by −48 meV when squeezed and by +46 meV when stretched, so dE/d ln V is 2.37 eV and dE/dP is −63.5 meV per GPa.", "The least direct gap changes by −46 meV when squeezed and by +44 meV when stretched, so its dE/d ln V is 2.24 eV and its dE/dP is −59.9 meV per GPa."]}, "run_times": {"this_property": ["r²SCAN+rVV10 relaxation in a fixed cell, 9 runs (26 atoms, 108 k-points): from 12 s (1 step) to 38 s (6 steps) on 16 vCPUs, summing to 4.0 min.", "r²SCAN+rVV10 single point with band energies, 3 runs (26 atoms, 36 k-points, bands at 45 k-points): 11 to 14 s each on 16 vCPUs, summing to 36 s.", "Together these used 73 vCPU-minutes."]}}